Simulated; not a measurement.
{"formula": "Mn3Ni2", "space_group": "P4/mmm", "property": "lattice thermal conductivity", "of": {"temperature_K": 300}, "method": {"name": "the phonons' Boltzmann equation with three-phonon, four-phonon and isotope scattering but none by electrons or spins, and wave-like tunnelling between branches, on forces from r²SCAN", "program": "The DFT code, phono3py 4.13 and FourPhonon 1.3, with our own scripts for the force constants", "known_error": "In our test on six metals, against the lattice's part in published calculations that have the electrons' scattering, three came within 15% and three were about 2 to 4 times too high, and four carbides and nitrides that we checked for their high values were 4 to 9 times too high."}, "notes": ["Its metals are perfectly ordered here, and a real alloy of them may not be. The conductivity is the ordered model's. Scattering by disorder is left out, so the disordered alloy's may be several times lower, above all where it mixes unlike masses.", "The conductivity is a mean over directions, for the perfect lattice as it is at 0 K, whether or not that survives to this temperature.", "The force constants were fitted to the forces in 82 randomly displaced supercells, without the long-range forces of Born charges, which need a gap.", "In r²SCAN the crystal has no gap, or one of under 0.1 eV. Heat that electrons carry, which is most of a good metal's, is left out, and so is their scattering of phonons. In our test, InAs, InSb and black phosphorus, whose calculated gaps are under 0.1 eV, came within 13% of their measured conductivities. Cu, TiC and θ-TaN came within 15% of the lattice's part in published calculations that have that scattering, but W was 4 times as high. Al was about 2 to 3.5 times as high as published even without it.", "The strongest bonds set the cubic forces' share, which says little of a loosely held atom.", "The carriers' medians are weighted by the heat that each mode carries, and that of the free path needn't be the product of the other two. These medians follow whichever modes still carry the heat, so more scattering can raise them.", "Branches are counted from the lowest at each wavevector.", "The phonons' mesh has 867 wavevectors, and a listed mode's share of the heat is that of all its equivalent wavevectors together. The modes nearest Γ also stand for the longer waves that the mesh misses, so their shares, and those of the lowest frequencies, depend on the mesh.", "Tunnelling between branches is in the conductivity, and is left out of the shares of the heat and of the medians. Tunnelling isn't calculated again for any figure in grains, with one isotope or without four-phonon scattering.", "The grains' walls are taken to scatter every phonon.", "The heat capacity and the diffusivity too are the vibrations' alone.", "The supercells' electrons are smeared by 0.2 eV, which weakens any anomaly that comes from the Fermi surface.", "Wavevectors q are in the reciprocal axes of the conventional cell.", "The remaining notes are on the crystal's structure and ground state.", "r²SCAN can give a metal moments that are too large, or that the real one lacks, and can choose the wrong order.", "r²SCAN's large moments on Mn made several metals' volumes over 5% too large in our tests."], "structure": {"cell": {"a": 2.893, "c": 15.385}, "sites": [["Mn", "1a", 0, 0, 0], ["Mn", "1d", 0.5, 0.5, 0.5], ["Mn", "2g", 0, 0, 0.1921], ["Mn", "2g", 0, 0, 0.3863], ["Ni", "2h", 0.5, 0.5, 0.0957], ["Ni", "2h", 0.5, 0.5, 0.288]], "relaxed_in": "r²SCAN", "starting_structure": "a guess, made by putting other elements into another crystal's structure, and relaxing or resizing it with learned potentials"}, "values": {"conductivity_W_per_m_K": 13, "conductivity_by_axis_W_per_m_K": {"a": 16, "b": 16, "c": 8.3}, "isotopically_pure_conductivity_W_per_m_K": 14, "conductivity_in_100_nm_grains_W_per_m_K": 10, "lattice_thermal_diffusivity_mm2_per_s": 4.4, "isochoric_heat_capacity_MJ_per_m3_K": 2.98, "heat_carriers": {"median_free_path_nm": 16, "median_speed_km_per_s": 2.6, "median_lifetime_ps": 6.5, "percent_of_heat_capacity_that_carries_half_the_heat": 6.7}, "frequency_below_which_heat_is_carried_cm-1": {"50%": 129, "90%": 196}, "percent_of_heat_by_frequency_cm-1": {"0 to 50": 13, "50 to 75": 9, "75 to 100": 10, "100 to 125": 14, "125 to 150": 18, "150 to 175": 15, "175 to 200": 11, "200 to 225": 5, "over 225": 4}, "percent_of_heat_by_branch": {"1": 7, "2": 9, "3": 12, "4": 7, "5": 9, "6": 7, "7 to 30": 49}, "modes_that_carry_the_most_heat": [{"branch": 3, "at": "q = (1/17, 0, 0)", "equivalent_wavevectors": 4, "frequency_cm-1": 35, "speed_km_per_s": 5.1, "lifetime_ps": 56, "percent_of_heat": 3.0}, {"branch": 3, "at": "q = (0, 0, 1/3)", "equivalent_wavevectors": 2, "frequency_cm-1": 32, "speed_km_per_s": 4.1, "lifetime_ps": 63, "percent_of_heat": 1.3}, {"branch": 1, "at": "q = (1/17, 0, 0)", "equivalent_wavevectors": 4, "frequency_cm-1": 25, "speed_km_per_s": 3.7, "lifetime_ps": 46, "percent_of_heat": 1.3}, {"branch": 4, "at": "q = (1/17, 0, 1/3)", "equivalent_wavevectors": 8, "frequency_cm-1": 59, "speed_km_per_s": 4.9, "lifetime_ps": 14, "percent_of_heat": 1.2}, {"branch": 3, "at": "q = (1/17, 1/17, 0)", "equivalent_wavevectors": 4, "frequency_cm-1": 54, "speed_km_per_s": 5.5, "lifetime_ps": 18, "percent_of_heat": 1.0}, {"branch": 9, "at": "q = (2/17, 1/17, 1/3)", "equivalent_wavevectors": 16, "frequency_cm-1": 119, "speed_km_per_s": 4.8, "lifetime_ps": 8.2, "percent_of_heat": 1.0}, {"branch": 2, "at": "q = (1/17, 0, 0)", "equivalent_wavevectors": 4, "frequency_cm-1": 26, "speed_km_per_s": 3.9, "lifetime_ps": 30, "percent_of_heat": 0.9}, {"branch": 2, "at": "q = (1/17, 0, 1/3)", "equivalent_wavevectors": 8, "frequency_cm-1": 38, "speed_km_per_s": 3.7, "lifetime_ps": 18, "percent_of_heat": 0.9}], "heat_capacity_weighted_anharmonic_linewidth_percent_of_frequency": 0.65, "cubic_forces_at_classical_thermal_displacements_percent_of_harmonic": 15, "four_phonon_percent_of_heat_carrying_phonons_scattering": 8, "tunnelling_percent_of_conductivity": 3}, "ground_state": {"method": "r²SCAN", "program": "dft", "energy_above_hull_meV_per_atom": 0, "magnetic_order": "ferrimagnetic"}, "notes_on_the_results": {"notes": ["The forces are those of its ferrimagnetic order at 0 K. Heat that the spins carry is left out, and so is their scattering of phonons.", "The conductivity would be 11% higher without four-phonon scattering, and 5% lower in the relaxation-time approximation.", "Our own correction for the longest sound waves, which phono3py's mesh samples poorly, gives 5% of the conductivity.", "A separate calculation of its harmonic spectrum, by frozen waves, found no imaginary mode at its own wavevectors."]}, "run_times": {"this_property": ["Drawing of randomly displaced supercells: 1 s on 4 vCPUs (AMD EPYC).", "r²SCAN single point, 86 runs (spin-polarised): from 1.9 min (30 atoms, 48 k-points) to 60 min (50 atoms, 108 k-points) on 16 vCPUs, summing to 13 h.", "phono3py and FourPhonon, phonon Boltzmann transport with three-phonon scattering and randomly sampled four-phonon processes, after a fit of force constants to given forces (10 atoms, 867 three-phonon q-points): 3.5 min on 16 vCPUs (AMD EPYC).", "Together these used 203 vCPU-hours."]}}